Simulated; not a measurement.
{"material": "amorphous SiO₂/largely crystalline HfO₂ with an oxide layer of 75% Li and 25% Na", "family": "dipole layers between amorphous silica and largely crystalline hafnia", "design": {"dopant": "Li", "codopant": "Na", "share": 25}, "added_cations_1e14_per_cm2": {"Li": 5.44, "Na": 1.81}, "method": "Learned potentials made this structure. NEP89 quenched the two films, and PET-MAD relaxed them, and then, with every mass set to 25 u, melted the middle of the stack at 5000 K, held it at 3200 K for 4.5 ps, cooled it to 1400 K in 9 ps and then to 100 K, and relaxed it. r²SCAN at 500 eV (PAW, Γ point, dipole correction) then relaxed it for up to 12 steps, towards 0.12 eV/Å. Atoms tagged 0 stayed where the potentials put them, and those tagged 2 moved as one body. The undoped stacks' and crystalline oxides' values were calculated beforehand in the DFT code, with the same PAW files. A threshold shift is the vacuum step of a blank, which is the same stack with a layer of HfO₂, less this stack's.", "check_against_measurements": "This method missed its check: for six elements, differences between mean shifts were 0.32 V off, where 0.25 was allowed and predicting no change gives 0.44. That supports a large change's direction, and not its size. The other quantities are unchecked. No measured shift was compared for Li. No measured shift was compared for Na.", "limits": "There is no silicon channel, gate metal or fixed charge, and the layer was put at the interface by hand. The potentials have no explicit long-range electrostatics. PET-MAD's energies favour large dipoles more than r²SCAN's do, so it probably exaggerates differences between layers. The slab's free faces can set its gap. The melt's height is fixed by an assumed volume for each oxide, which the added thickness mostly repeats.", "note": "This is one small glass. Its step scatters from glass to glass by 0.6 to 1.2 V, depending on the layer, so only the mean of many is a prediction. A state's shares are as the DFT code divides it among the atoms, and another division would give other shares.", "zero_of_the_shifts": "The blank only adds HfO₂ to HfO₂, which should shift nothing, yet its vacuum step lies 0.26 ± 0.05 V from that of the stack with no layer, for an unknown cause. So the zero of these shifts is unsure by about that much, and those from the blank were mostly more negative than the measured ones.", "threshold_shift_of_all_cells_V": {"mean": -1.028, "standard_error": 0.078, "cells": 127, "mean_from_the_stack_with_no_layer": -0.762}, "r2SCAN": {"vacuum_step_hafnia_less_silica_eV": -0.984, "slab_gap_eV": 3.921, "highest_filled_state_shares": {"Si": 0.06, "O": 0.92, "Hf": 0.0, "Na": 0.01, "Li": 0.01}, "lowest_empty_state_shares": {"Si": 0.0, "O": 0.4, "Hf": 0.6, "Na": 0.0, "Li": 0.0}, "threshold_shift_V": -1.158, "largest_force_left_eV_per_angstrom": 0.071, "dopants": {"Li": {"effective_coordination_number": 3.04, "oxygen_bond_angstrom": 1.928, "share_of_its_oxygens_on_Si": 0.92, "share_of_its_oxygens_on_Hf": 0.38}, "Na": {"effective_coordination_number": 3.44, "oxygen_bond_angstrom": 2.25, "share_of_its_oxygens_on_Si": 0.71, "share_of_its_oxygens_on_Hf": 0.71}}, "Si_O_Si_bridges": 40, "oxygens_on_one_Si": 16, "O_O_bonds": 0}, "structure_from_the_learned_potentials": {"cell_angstrom": [10.5, 10.5, 28.0], "elements": "Si Si O O O Si O Si Si O O Si O O Si O O O O O O Si O O Si Si Si Si O O O Si O O O O Si O Si O O O O O Si O O O Si O O Si O Si O O Si O O O Si O Si O O O O O Si O Si O Hf O Hf O O O O O O O O O Hf Hf Hf Hf O O O O O O O Hf Hf Hf O O O O O Hf Hf O O O O Hf O Hf O O O Hf O Hf Hf O Hf O O Hf O O O O Hf Hf Hf O Hf O O O O O Hf O Hf O O O Na Li Li O O Li O Na O Li Li Li", "tags": "110100111011100001001011010000100110001000000011011111000101111100111011111111111121212121222112112221222221222212122122121212212121112121111222111111111111", "positions_angstrom": [[9.18, 10.497, 13.075], [5.759, 7.551, 9.757], [6.332, 1.3, 5.429], [2.436, 3.663, 12.53], [5.314, 8.679, 8.636], [4.929, 1.329, 6.283], [6.446, 1.971, 10.633], [7.714, 3.116, 10.625], [4.156, 4.918, 15.069], [9.841, 3.925, 7.156], [7.594, 4.035, 11.907], [6.462, 10.169, 14.048], [0.152, 4.118, 11.502], [1.359, 10.039, 5.675], [8.41, 9.022, 7.623], [3.289, 8.158, 5.856], [5.456, 6.79, 6.652], [9.076, 2.129, 10.611], [3.045, 9.826, 7.868], [9.927, 9.384, 7.194], [4.497, 6.648, 10.261], [8.284, 3.799, 7.618], [1.207, 1.668, 11.398], [8.053, 9.786, 14.053], [10.483, 0.13, 6.321], [8.247, 5.981, 15.205], [7.74, 1.018, 6.203], [6.879, 6.454, 7.347], [4.402, 2.863, 6.363], [0.426, 1.409, 7.191], [9.151, 1.551, 13.219], [3.821, 6.833, 6.635], [3.861, 0.31, 5.592], [5.43, 3.848, 15.099], [1.443, 6.146, 12.775], [8.003, 7.577, 7.018], [0.567, 2.962, 7.582], [3.082, 6.84, 8.113], [0.124, 2.692, 10.715], [7.867, 2.301, 7.19], [8.279, 9.181, 9.215], [9.19, 0.723, 5.45], [6.716, 6.516, 8.966], [3.444, 5.372, 6.008], [4.472, 10.071, 8.642], [1.948, 3.514, 7.008], [5.686, 8.837, 14.579], [4.573, 0.075, 10.199], [2.856, 9.693, 6.238], [9.2, 7.248, 15.593], [6.174, 0.604, 15.349], [3.421, 5.792, 9.345], [6.599, 8.244, 10.958], [1.295, 10.382, 14.556], [8.104, 3.951, 9.209], [0.556, 2.949, 9.2], [3.469, 4.04, 6.958], [7.29, 5.698, 16.568], [7.447, 10.14, 6.985], [6.01, 0.257, 18.208], [2.388, 2.049, 12.486], [5.965, 0.236, 12.589], [1.594, 4.917, 11.839], [0.12, 9.861, 13.561], [3.98, 4.497, 8.463], [5.157, 0.792, 7.816], [2.292, 5.281, 10.363], [8.736, 9.865, 11.579], [5.249, 1.034, 11.352], [7.414, 4.981, 6.922], [8.267, 8.479, 10.778], [9.061, 7.192, 11.054], [7.517, 6.833, 18.385], [4.129, 8.048, 16.894], [7.612, 1.458, 18.463], [5.921, 5.443, 18.657], [9.417, 2.654, 18.922], [0.638, 10.468, 16.127], [4.244, 5.37, 16.736], [7.465, 8.526, 17.046], [3.936, 1.712, 12.037], [9.238, 5.478, 18.489], [2.37, 9.626, 22.562], [5.819, 7.95, 18.938], [2.368, 2.942, 21.037], [2.358, 3.976, 17.214], [5.868, 8.191, 21.043], [9.466, 8.911, 16.8], [4.118, 6.788, 20.557], [9.167, 4.598, 15.2], [9.37, 9.622, 22.567], [7.618, 9.31, 20.75], [2.368, 1.566, 22.509], [9.391, 7.992, 18.738], [2.042, 1.215, 13.876], [4.12, 0.277, 22.134], [2.426, 9.2, 17.005], [9.504, 4.002, 17.15], [2.369, 6.816, 22.512], [0.619, 9.309, 20.747], [0.621, 6.788, 20.556], [3.931, 0.12, 16.753], [0.618, 4.059, 20.744], [5.868, 2.943, 21.037], [7.62, 0.275, 22.135], [2.366, 4.374, 22.564], [7.617, 6.79, 20.556], [2.478, 5.424, 18.655], [4.117, 1.538, 20.553], [7.619, 5.526, 22.136], [0.621, 1.538, 20.551], [9.369, 2.942, 21.037], [0.63, 2.71, 16.948], [5.87, 4.371, 22.566], [2.423, 7.942, 18.876], [4.118, 5.526, 22.138], [7.62, 1.538, 20.552], [5.644, 9.428, 16.611], [0.619, 5.525, 22.135], [9.369, 6.813, 22.51], [0.543, 1.306, 18.368], [4.119, 4.06, 20.749], [0.703, 5.209, 16.94], [9.369, 8.192, 21.041], [2.173, 0.122, 18.489], [4.122, 9.312, 20.746], [9.369, 1.562, 22.506], [5.882, 2.696, 18.92], [2.37, 8.192, 21.04], [4.079, 1.304, 18.422], [0.62, 0.277, 22.133], [2.694, 4.223, 15.214], [4.172, 6.674, 18.442], [2.379, 9.224, 14.874], [5.868, 9.62, 22.571], [9.24, 0.225, 17.963], [9.369, 4.372, 22.564], [4.165, 2.779, 17.086], [5.91, 4.024, 17.21], [7.663, 2.917, 17.037], [0.67, 6.57, 18.453], [5.87, 1.56, 22.504], [7.619, 4.06, 20.747], [5.866, 6.811, 22.512], [0.71, 5.99, 14.808], [8.337, 0.484, 10.119], [8.446, 5.81, 12.043], [0.762, 7.961, 16.974], [2.345, 2.625, 18.888], [5.917, 7.132, 13.93], [7.448, 6.089, 13.844], [3.004, 7.62, 13.307], [4.448, 6.034, 14.006], [8.882, 3.298, 13.461], [4.744, 1.911, 15.355], [6.308, 4.625, 13.356]]}, "structure_after_r2SCAN": {"cell_angstrom": [10.5, 10.5, 28.0], "elements": "Si Si O O O Si O Si Si O O Si O O Si O O O O O O Si O O Si Si Si Si O O O Si O O O O Si O Si O O O O O Si O O O Si O O Si O Si O O Si O O O Si O Si O O O O O Si O Si O Hf O Hf O O O O O O O O O Hf Hf Hf Hf O O O O O O O Hf Hf Hf O O O O O Hf Hf O O O O Hf O Hf O O O Hf O Hf Hf O Hf O O Hf O O O O Hf Hf Hf O Hf O O O O O Hf O Hf O O O Na Li Li O O Li O Na O Li Li Li", "tags": "110100111011100001001011010000100110001000000011011111000101111100111011111111111121212121222112112221222221222212122122121212212121112121111222111111111111", "positions_angstrom": [[9.168, 10.635, 12.944], [5.736, 7.534, 9.747], [6.332, 1.3, 5.429], [2.492, 3.772, 12.186], [5.314, 8.679, 8.636], [4.929, 1.329, 6.283], [6.452, 1.941, 10.471], [7.702, 3.072, 10.556], [4.013, 5.076, 14.534], [9.841, 3.925, 7.156], [7.524, 4.006, 11.808], [6.54, 10.31, 14.007], [0.075, 4.117, 11.453], [1.359, 10.039, 5.675], [8.41, 9.022, 7.623], [3.289, 8.158, 5.856], [5.456, 6.79, 6.652], [9.058, 2.085, 10.534], [3.045, 9.826, 7.868], [9.927, 9.384, 7.194], [4.477, 6.622, 10.249], [8.284, 3.799, 7.618], [1.222, 1.679, 11.309], [8.181, 9.964, 14.122], [10.483, 0.13, 6.321], [8.059, 6.133, 14.7], [7.74, 1.018, 6.203], [6.879, 6.454, 7.347], [4.402, 2.863, 6.363], [0.426, 1.409, 7.191], [9.124, 1.684, 13.086], [3.821, 6.833, 6.635], [3.861, 0.31, 5.592], [5.268, 3.98, 14.557], [1.348, 6.256, 12.523], [8.003, 7.577, 7.018], [0.567, 2.962, 7.582], [3.082, 6.84, 8.113], [0.087, 2.679, 10.689], [7.867, 2.301, 7.19], [8.279, 9.181, 9.215], [9.19, 0.723, 5.45], [6.716, 6.516, 8.966], [3.444, 5.372, 6.008], [4.472, 10.071, 8.642], [1.948, 3.514, 7.008], [5.73, 8.97, 14.383], [4.571, 0.051, 10.204], [2.856, 9.693, 6.238], [9.015, 7.38, 15.105], [6.211, 0.758, 15.269], [3.394, 5.792, 9.312], [6.574, 8.221, 10.955], [1.302, 10.566, 14.229], [8.104, 3.951, 9.209], [0.556, 2.949, 9.2], [3.469, 4.04, 6.958], [7.1, 5.852, 16.047], [7.447, 10.14, 6.985], [5.81, 0.384, 17.926], [2.44, 2.172, 12.294], [6.082, 0.375, 12.531], [1.502, 4.988, 11.653], [0.155, 10.026, 13.218], [3.98, 4.497, 8.463], [5.157, 0.792, 7.816], [2.13, 5.353, 10.163], [8.598, 9.913, 11.558], [5.288, 1.063, 11.282], [7.414, 4.981, 6.922], [8.24, 8.492, 10.767], [9.104, 7.246, 10.999], [7.399, 6.952, 17.853], [3.919, 8.123, 16.407], [7.43, 1.594, 17.874], [5.759, 5.601, 18.142], [9.246, 2.796, 18.353], [0.605, 10.683, 15.751], [4.121, 5.511, 16.191], [7.375, 8.657, 16.632], [3.998, 1.792, 11.938], [9.058, 5.618, 17.955], [2.201, 9.793, 21.998], [5.625, 8.14, 18.328], [2.199, 3.109, 20.472], [2.177, 4.124, 16.651], [5.699, 8.358, 20.478], [9.287, 9.093, 16.213], [3.95, 6.954, 19.992], [8.982, 4.758, 14.682], [9.201, 9.789, 22.002], [7.449, 9.476, 20.185], [2.199, 1.733, 21.945], [9.272, 8.133, 18.211], [2.089, 1.423, 13.714], [3.952, 0.444, 21.57], [2.275, 9.33, 16.601], [9.346, 4.137, 16.616], [2.2, 6.983, 21.947], [0.45, 9.476, 20.182], [0.452, 6.956, 19.991], [3.822, 0.198, 16.336], [0.449, 4.226, 20.179], [5.7, 3.11, 20.472], [7.451, 0.442, 21.571], [2.197, 4.541, 21.999], [7.448, 6.956, 19.992], [2.312, 5.566, 18.095], [3.948, 1.705, 19.988], [7.45, 5.693, 21.571], [0.452, 1.704, 19.986], [9.2, 3.109, 20.472], [0.465, 2.866, 16.381], [5.701, 4.538, 22.001], [2.222, 8.08, 18.347], [3.949, 5.693, 21.573], [7.451, 1.705, 19.988], [5.486, 9.446, 16.448], [0.45, 5.692, 21.57], [9.2, 6.98, 21.945], [0.385, 1.45, 17.797], [3.95, 4.227, 20.184], [0.521, 5.363, 16.418], [9.2, 8.359, 20.476], [2.021, 0.288, 18.044], [3.953, 9.479, 20.181], [9.2, 1.729, 21.941], [5.719, 2.873, 18.35], [2.201, 8.359, 20.475], [3.906, 1.476, 17.904], [0.451, 0.444, 21.568], [2.538, 4.426, 14.69], [4.001, 6.751, 17.905], [2.325, 9.356, 14.474], [5.699, 9.787, 22.006], [9.063, 0.386, 17.39], [9.2, 4.539, 21.999], [3.995, 2.911, 16.525], [5.75, 4.175, 16.673], [7.502, 3.095, 16.48], [0.48, 6.742, 17.9], [5.701, 1.727, 21.939], [7.45, 4.227, 20.182], [5.697, 6.978, 21.947], [0.509, 6.416, 14.453], [8.259, 0.478, 10.03], [8.403, 5.785, 11.787], [0.588, 8.125, 16.403], [2.166, 2.794, 18.326], [5.783, 7.372, 13.4], [7.27, 6.282, 13.345], [2.864, 7.785, 12.894], [4.347, 6.195, 13.48], [8.728, 3.416, 13.277], [4.684, 2.011, 14.894], [6.137, 4.81, 12.94]]}, "run_times": ["melt and quench of 2 cells with the learned potential PET-MAD, 64 runs (156 atoms): 2,222 to 4,991 s each on 4 vCPUs (AMD EPYC, Intel Xeon).", "r²SCAN relaxation, 127 runs (156 atoms): 95 to 758 s each on 16 vCPUs (AMD EPYC, Intel Xeon).", "HSE06 single point, 4 runs (156 atoms): 324 to 595 s each on 16 vCPUs (AMD EPYC, Intel Xeon)."]}